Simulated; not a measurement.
{"formula": "LaPdZn3", "space_group": "Cmcm", "property": "relaxed structure and formation energy", "method": {"name": "r²SCAN", "program": "dft", "known_error": "On alloys and other crystals with few anions or none in our tests, it missed measured formation enthalpies by 0.05 eV per atom and volumes by 1.5% on average. Its competing phases and elements may have used any of our builds. Put on one zero, their energies agreed within 0.13 meV per atom in nine of ten, but about one magnetic run in fifty ended in another state."}, "notes": ["The hull is built from a list of measured and predicted phases of these elements, in the same method. Most of those were relaxed by a learned potential and then loosely by DFT, which in a few left the potential's cell as it was.", "In our tests the cohesive energies of 22 transition metals missed by 0.4 eV per atom on average, and a compound carries its elements' errors in proportion.", "The states at the Fermi level are averaged over about 0.1 eV.", "A label such as Zn1 counts that element's sites, in the structure's order.", "The formation energy is relative to double hcp La, fcc Pd (ferromagnetic in r²SCAN, unlike the real metal; the moments lower that metal by about 10 meV per Pd atom) and hcp Zn.", "Our list of phases has no other structure of this formula, so none was compared."], "caution": "Some of these results are doubtful; see the notes after them.", "values": {"formation_energy_eV_per_atom": -0.519, "energy_above_hull_meV_per_atom": 26, "cohesive_energy_eV_per_atom": 3.01, "band_gap_eV": 0.0, "states_at_fermi_level_per_eV_per_atom": 0.25, "unenhanced_sommerfeld_coefficient_mJ_per_K2_per_mol_of_atoms": 0.59, "density_g_per_cm3": 7.54, "volume_Å3_per_atom": 19.45, "magnetic_order": "none", "dimensions_of_bonding": 3, "is_polar": false, "nearest_neighbours_Å": {"Pd–Zn": 2.51, "Zn–Zn": 2.55, "La–Pd": 3.03}, "neighbours": {"La": "4 Pd (2 at 3.03 and 2 at 3.61 Å) and 13 Zn at 3.23 to 3.62 Å", "Pd": "5 Zn (1 at 2.51 and 4 at 2.56 Å) and 4 La (2 at 3.03 and 2 at 3.61 Å)", "Zn1": "1 Pd at 2.51 Å, 4 Zn at 2.55 Å and 5 La (2 at 3.23, 1 at 3.52 and 2 at 3.62 Å)", "Zn2": "6 Zn (3 at 2.55 to 2.63 and 3 at 3.08 to 3.39 Å), 2 Pd at 2.56 Å and 4 La (2 at 3.31 and 2 at 3.39 Å)"}, "lowest_mixture_of_other_formulas": [{"formula": "LaPd2Zn3", "space_group": "P6/mmm", "share_of_atoms": 0.4, "formation_energy_eV_per_atom": -0.64, "structure_is_by_analogy": true}, {"formula": "LaZn4", "space_group": "Cmcm", "share_of_atoms": 0.333, "formation_energy_eV_per_atom": -0.372, "structure_is_from": "the Materials Project"}, {"formula": "LaPdZn2", "space_group": "Cmcm", "share_of_atoms": 0.267, "formation_energy_eV_per_atom": -0.618, "structure_is_by_analogy": true}], "energy_above_that_mixture_meV_per_atom": 26}, "structure": {"cell": {"a": 5.707, "b": 10.048, "c": 6.784}, "sites": [["La", "4c", 0, 0.2385, 0.25], ["Pd", "4c", 0, 0.6384, 0.25], ["Zn", "4c", 0, 0.8882, 0.25], ["Zn", "8e", 0.2697, 0, 0]], "relaxed_in": "r²SCAN", "before_relaxation": {"source": "a calculated one from the Alexandria database", "space_group": "Cmcm", "cell": {"a": 5.842, "b": 11.247, "c": 6.056}, "sites": [["La", "4c", 0, 0.2365, 0.25], ["Pd", "4c", 0, 0.6527, 0.25], ["Zn", "4c", 0, 0.8808, 0.25], ["Zn", "8e", 0.2748, 0, 0]]}}, "notes_on_the_results": {"notes": ["DFT reaches this structure both by itself and after a learned potential has taken the relaxation's first steps. No distortion of lower symmetry was looked for, except any that an order of spins or orbitals brings, so the crystal may be unstable against one.", "The crystal's relaxation moved far from the starting structure.", "No lower state came from starting with parallel or opposed spins.", "Its electrons could fill whole bands, but these overlap the next by at least 1.32 eV."]}, "run_times": {"relaxation_and_ground_state": ["The learned potential PET-MAD, first guess at the structure, which DFT may not use (10 atoms): 11 s on 4 vCPUs (AMD EPYC).", "r²SCAN single point, 10 runs (10 atoms): from 12 s (180 k-points, light settings) to 27 s (180 k-points, spin-polarised, light settings) on 4 vCPUs (AMD EPYC), summing to 2.9 min.", "r²SCAN single point, 4 runs (20 atoms, spin-polarised, light settings): from 15 s (90 k-points) to 23 s (108 k-points) on 16 vCPUs (AMD EPYC), summing to 76 s.", "r²SCAN relaxation, 4 runs (10 atoms): from 10 s (240 k-points, 2 steps) to 18 s (192 k-points, 12 steps) on 16 vCPUs (AMD EPYC), summing to 55 s.", "r²SCAN relaxation (10 atoms, 96 k-points, 5 steps): 20 s on 4 vCPUs (AMD EPYC).", "r²SCAN single point with band energies (10 atoms, 240 k-points, bands at 197 k-points): 15 s on 16 vCPUs (AMD EPYC).", "Together these used 53 vCPU-minutes."]}}